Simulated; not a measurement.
{"formula": "Ni5SnO4(BO3)2", "space_group": "Pnma", "property": "electronic permittivity and Born charges", "method": {"name": "HSE06 perturbation theory, with the ions held, on the structure from r²SCAN+U (U = 2.4 eV on Ni), in its magnetic order", "program": "dft", "known_error": "In our tests of HSE06 on 15 magnetic insulators, beside four in which it gave no value or didn't finish, the electronic permittivity was typically 6% from the measured one, and no crystal's mean error was much over 10%, except in two compounds of Eu, whose values were 20 and 51% too high."}, "notes": ["The indices and the reflectance, at normal incidence, hold well below the gap and above the vibrations, and the polarisability is by Clausius and Mossotti's relation. A single permittivity is a mean over directions, and the single index and the reflectance follow from the mean electronic permittivity. The principal indices are listed lowest first, and the birefringence is their spread.", "Tensors have x along a and y in the plane of a and b, and a Born tensor is that of the atom at its site's listed position, with a row for each direction of the field. An element's sites are numbered in the structure's order.", "The structure's stability wasn't tested in HSE06.", "The values leave out spin–orbit coupling.", "The remaining notes are on the crystal's structure and ground state.", "In our tests on oxides of divalent Mn or Ni, the gap in r²SCAN with a U was mostly too narrow, by up to 1.8 eV.", "r²SCAN+U can choose the wrong magnetic order, or give one to a crystal that really has none."], "structure": {"cell": {"a": 9.314, "b": 6.115, "c": 12.295}, "sites": [["Ni", "4a", 0, 0, 0], ["Ni", "4c", 0.0091, 0.25, 0.499], ["Ni", "4c", 0.2601, 0.25, 0.386], ["Ni", "8d", 0.0024, 0.5046, 0.7176], ["Sn", "4c", 0.2404, 0.25, 0.8837], ["B", "4c", 0.2272, 0.25, 0.1423], ["B", "4c", 0.2773, 0.25, 0.6365], ["O", "4c", 0.13, 0.25, 0.6411], ["O", "4c", 0.1505, 0.25, 0.0439], ["O", "4c", 0.1509, 0.25, 0.2377], ["O", "4c", 0.3531, 0.25, 0.5409], ["O", "4c", 0.3535, 0.25, 0.7347], ["O", "4c", 0.3752, 0.25, 0.1409], ["O", "8d", 0.1045, 0.0006, 0.8568], ["O", "8d", 0.1114, 0.51, 0.4221]], "relaxed_in": "r²SCAN+U (U = 2.4 eV on Ni)", "starting_structure": "a measured one from the Crystallography Open Database"}, "values": {"electronic_permittivity": 3.88, "refractive_index": 1.97, "principal_refractive_indices": [1.945, 1.967, 1.999], "birefringence": 0.054, "reflectance_below_the_gap": 0.107, "electronic_polarisability_Å3_per_formula_unit": 20.5, "electronic_permittivity_tensor": [[4.0, 0, 0], [0, 3.78, 0], [0, 0, 3.87]], "born_charges_e": [{"site": "Ni1", "mean": 2.1, "tensor": [[2.3, -0.05, -0.27], [0, 2.05, -0.12], [-0.08, -0.09, 1.94]]}, {"site": "Ni2", "mean": 2.15, "tensor": [[1.93, 0, -0.02], [0, 2.3, 0], [-0.03, 0, 2.24]]}, {"site": "Ni3", "mean": 2.05, "tensor": [[1.94, 0, 0.18], [0, 2.33, 0], [0.21, 0, 1.89]]}, {"site": "Ni4", "mean": 2.12, "tensor": [[2.18, 0.01, 0.11], [-0.02, 2.04, 0], [0.08, 0.04, 2.15]]}, {"site": "Sn", "mean": 4.09, "tensor": [[4.18, 0, -0.12], [0, 4.23, 0], [-0.25, 0, 3.86]]}, {"site": "B1", "mean": 2.34, "tensor": [[3.15, 0, -0.2], [0, 0.68, 0], [0.09, 0, 3.19]]}, {"site": "B2", "mean": 2.33, "tensor": [[3.13, 0, -0.09], [0, 0.68, 0], [-0.03, 0, 3.19]]}, {"site": "O1", "mean": -1.89, "tensor": [[-2.76, 0, -0.01], [0, -1.26, 0], [0.03, 0, -1.65]]}, {"site": "O2", "mean": -1.99, "tensor": [[-1.93, 0, -0.38], [0, -1.37, 0], [-0.51, 0, -2.66]]}, {"site": "O3", "mean": -1.91, "tensor": [[-1.93, 0, 0.66], [0, -1.36, 0], [0.51, 0, -2.45]]}, {"site": "O4", "mean": -1.89, "tensor": [[-1.91, 0, 0.5], [0, -1.33, 0], [0.56, 0, -2.44]]}, {"site": "O5", "mean": -2.0, "tensor": [[-1.97, 0, -0.53], [0, -1.39, 0], [-0.39, 0, -2.63]]}, {"site": "O6", "mean": -1.89, "tensor": [[-2.78, 0, 0.02], [0, -1.31, 0], [-0.01, 0, -1.57]]}, {"site": "O7", "mean": -1.85, "tensor": [[-1.85, -0.04, -0.1], [-0.03, -1.78, 0.04], [-0.14, 0, -1.93]]}, {"site": "O8", "mean": -2.02, "tensor": [[-2.0, -0.12, 0.18], [-0.11, -2.38, 0.01], [0.19, 0.03, -1.68]]}]}, "ground_state": {"method": "r²SCAN+U", "program": "dft", "energy_above_hull_meV_per_atom": 0, "magnetic_order": "antiferromagnetic"}, "run_times": {"this_property": ["HSE06 single point (72 atoms, 4 k-points, spin-polarised): 1.9 min on 16 vCPUs (Intel Xeon).", "HSE06 DFPT permittivity and Born charges with their ground state (72 atoms, 4 k-points, further k-points of its own for the field's response, spin-polarised): 28 min on 32 vCPUs (Intel Xeon).", "Together these used 15 vCPU-hours."]}}